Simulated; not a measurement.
{"formula": "Ba2B2O5", "space_group": "P2_1/c", "property": "band gap", "method": {"name": "HSE06, without phonons or spin–orbit coupling, but for the values that name the coupling", "program": "dft"}, "notes": ["HSE06's band edges were sought on its k-mesh, at points where the ground state's bands lie at or near their edges, and where its own levels pointed to a narrower gap. So a place that symmetry doesn't fix is usually taken from those bands, and is only rough.", "Coordinates of k are in the reciprocal axes of the conventional cell."], "values": {"band_gap_eV": 5.74, "gap_type": "indirect", "valence_top_at": "near k = (0, 0.24, 0)", "conduction_bottom_at": "Γ", "least_direct_gap_eV": 5.78, "least_direct_gap_at": "Γ", "band_gap_with_spin_orbit_eV": 5.74}, "structure": {"cell": {"a": 8.467, "b": 5.517, "c": 12.229, "beta": 92.04}, "sites": [["Ba", "4e", 0.1164, 0.0337, 0.3661], ["Ba", "4e", 0.3793, 0.5761, 0.1531], ["B", "4e", 0.1604, 0.0334, 0.079], ["B", "4e", 0.3354, 0.5598, 0.4048], ["O", "4e", 0.1056, 0.6103, 0.6598], ["O", "4e", 0.1483, 0.2222, 0.5731], ["O", "4e", 0.2433, 0.6033, 0.4982], ["O", "4e", 0.3555, 0.1615, 0.8603], ["O", "4e", 0.3904, 0.7329, 0.8586]], "relaxed_in": "r²SCAN", "starting_structure": "a calculated one from the Materials Project"}, "ground_state": {"method": "r²SCAN", "program": "dft", "energy_above_hull_meV_per_atom": 4, "band_gap_eV": 4.62, "magnetic_order": "none"}, "notes_on_the_results": {"notes": ["At their nearest, the two edges' k-points lie 0.27 Å⁻¹ apart.", "Spin–orbit coupling doesn't change the gap in r²SCAN on this structure, and so is taken not to change HSE06's."], "on_the_method": {"known_error": "In our tests on crystals other than halides to which it gave 4 to 6 eV, HSE06 missed 14 measured band gaps by 0.4 eV on average, nearly always too narrow, and 28 edges of absorption by as much, either way."}}, "run_times": {"this_property": ["HSE06 single point with band energies (36 atoms, 12 k-points, bands at 7 k-points): 43 s on 16 vCPUs (AMD EPYC).", "r²SCAN+SOC single point with band energies (36 atoms, 18 k-points, with a search for the band edges over many further k-points): 41 s on 16 vCPUs (AMD EPYC).", "Together these used 22 vCPU-minutes.", "Of these, the runs added for a study of the band edges with spin–orbit coupling (methods run: r²SCAN+SOC) used 11 vCPU-minutes.", "A calculation may also rest on runs that weren't added for it."]}}